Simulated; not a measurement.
{"fragment": "SiCH3", "formula": "SiCH3", "face": "Mo(110)", "about": "Part of a network of reactions for the thermal atomic layer deposition of Mo on itself. The slab was cut from the crystal at rev-vdW-DF2's lattice (a = 3.149 Å), and is 6.7 Å thick, with its lowest 50% of atoms held. In rev-vdW-DF2's tests of this slab with Cl, CO and an adatom, a finer k-mesh than the energies' moved an energy of adsorption by up to 0.03 eV (1.5%), a wider cell (where the site was the same) by 0.02 eV (0.8%), and more held layers by 0.02 eV (0.9%), where the percentages are of those energies' mean size. ", "method": "Plane-wave PAW DFT. rev-vdW-DF2 made the structures and vibrations, from starts that learned potentials proposed, and r²SCAN+rVV10, optB88-vdW and RPBE are single points on those structures. optB88-vdW is close kin to rev-vdW-DF2, so their agreement shows little, and RPBE has no dispersion, so it binds large fragments too weakly. A star marks what is adsorbed. Each fragment is alone in its cell on a clean face, where a film that grows is crowded and rough. Energies are electronic, with no zero-point energy unless they say so. The slab is Mo64, with its lowest 32 atoms held, in a cell of 1.12 nm² by 25 Å, with a dipole correction. Its k-mesh is 2×2 shifted for structures and 3×3 for energies, which are extrapolated from a Gaussian smearing of 0.2 eV. Each energy had a search for lower electronic states. rev-vdW-DF2's also tested for a magnet, and the other methods have spin only where it found one. Free molecules and solids were relaxed in rev-vdW-DF2 too, in cells and meshes of their own, and each method has one cutoff for them and the slab. Atoms count as bonded within 1.22 times the sum of their covalent radii plus 0.1 Å, and hollows of different stacking aren't told apart. Wavenumbers are with the slab held still, so by the reduced mass the stretch of a bond to one of its atoms is too low, by up to about half where that atom is much the lighter.", "search": "The learned potential PET-MAD relaxed 40 starts, which were made by docking it at random sites. It then tried 16 changes to the lowest. Another learned potential relaxed 96 more starts. DFT relaxed 2 of the proposed structures.", "known_errors": ["Against 9 binding energies of H, O and small molecules on Ru, Rh and Ir, derived from measurements, the mean absolute error was 0.33 eV (29% of the mean size) in rev-vdW-DF2, 0.49 (43%) in r²SCAN+rVV10, 0.33 (29%) in optB88-vdW and 0.29 (25%) in RPBE. In rev-vdW-DF2, all of them were too strong. RPBE's error is mostly that of NH₃ and two alkanes, which it binds too weakly or not at all. In rev-vdW-DF2, 7 differences between them of over 0.2 eV (0.61 on average) were 25% off, and 100% had the right sign. So rev-vdW-DF2 missed our pass mark (0.2 eV and 25%, with differences under 50% off and 85% right in sign). Trends between faces are barely tested. No measured case had a halogen, a precursor or a large ligand, or was on Mo or a compound.", "A random 75 early fragments were searched again, about three times as hard and from another seed. In rev-vdW-DF2 that found a state over 0.1 eV lower (3% of a mean formation energy) in 6 of them, by at most 0.8 eV. The larger ones among them had had about 50 to 65 starts on PET-MAD, where later ones have 112."], "first_starts_that_became_something_else_on_PET-MAD": {"SiCH2* + H*": 1}, "formation_energy_eV": {"reaction": "CH4(g) + SiH4(g) → SiCH3* + 2.5 H2(g)", "rev-vdW-DF2": -1.35, "r²SCAN+rVV10": -1.45, "optB88-vdW": -1.25, "RPBE": -0.9, "range": "0.55 eV, 44% of their mean size (0.20 eV without RPBE)", "signs": "agree"}, "in_rev-vdW-DF2": {"bonded": "Si to 4 Mo", "bonds_to_the_slab_Å": {"Si5–Mo(s)": [2.47, 2.47, 2.8, 2.8]}, "own_bonds_Å": {"C1–H2": 1.1, "C1–H3": 1.1, "C1–H4": 1.1, "C1–Si5": 1.89}, "bader_charge_e": -0.23, "bader_charges_e": {"C1": -0.71, "H2": 0.03, "H3": 0.03, "H4": 0.03, "Si5": 0.39}, "work_function_eV": {"clean": 4.84, "with_it": 4.58}, "d_band_centre_of_the_bonded_atoms_when_clean_eV": -0.21, "largest_move_of_a_slab_atom_Å": 0.09, "wavenumbers_cm-1": "34 80 93 150 231 271 690 725 726 1208 1393 1394 2942 3025 3028", "structure_Å": "C1 0.00 0.00 3.72; H2 0.48 -0.92 4.09; H3 0.56 0.87 4.09; H4 -1.03 0.04 4.10; Si5 -0.01 0.00 1.83; Mo(s) -1.80 1.27 0.09; Mo(s) -0.96 -1.35 0.00; Mo(s) 0.95 1.35 0.00; Mo(s) 1.79 -1.27 0.09"}, "run_times": ["a search for a fragment's poses with the learned potential PET-MAD (69 atoms): 73 s on 16 vCPUs (AMD EPYC).", "relaxations with a learned potential, and not DFT (69 atoms): 17 s on one shared H100.", "rev-vdW-DF2 relaxation of a slab, 3 runs (64 to 69 atoms): 29 to 194 s each on 16 vCPUs (AMD EPYC, Intel Xeon).", "rev-vdW-DF2 single point on a slab, with a search for lower electronic states, 3 runs (64 to 69 atoms): 20 to 781 s each on 16 vCPUs (AMD EPYC, Intel Xeon).", "r²SCAN+rVV10 single point on a slab, with a search for lower electronic states, 2 runs (64 to 69 atoms): 139 to 166 s each on 16 vCPUs (AMD EPYC).", "optB88-vdW single point on a slab, with a search for lower electronic states, 2 runs (64 to 69 atoms): 41 to 109 s each on 16 vCPUs (AMD EPYC, Intel Xeon).", "RPBE single point on a slab, with a search for lower electronic states, 2 runs (64 to 69 atoms): 45 to 189 s each on 16 vCPUs (AMD EPYC, Intel Xeon).", "rev-vdW-DF2 force constants of an adsorbate by finite differences in the DFT code (69 atoms): 496 s on 16 vCPUs (AMD EPYC)."]}